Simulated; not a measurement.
{"formula": "Fe2Mo3O8", "space_group": "P6_3mc", "property": "relaxed structure and ground state", "method": {"name": "r²SCAN+D3", "program": "dft", "in_general": "The crystal is relaxed with density functional theory in a plane-wave PAW code, using r²SCAN+D3, with spin. That is r²SCAN, a meta-GGA functional, with the D3(BJ) correction for dispersion forces. DFT starts from a learned potential's guess (PET-MAD or PET-OMat) where that lies near the starting structure, and from the starting structure too where the guess goes far. A few collinear magnetic orders are tried wherever a moment survives, and the relaxation keeps the starting symmetry unless such an order lowers it. All this is at 0 K, for perfectly ordered crystals, without zero-point energy, spin–orbit coupling or a Hubbard U. D3 adds an attraction between pairs of atoms, whose strength goes by their elements and their numbers of neighbours. It is used with Becke–Johnson damping and without its three-body term. D4 has one, but its pair terms differ too, since they depend on charges and have other fitted numbers. In the binding between layers, chains or molecules, that difference outweighed the triples in about half of 38 crystals that we compared. For some elements the pairs' strength can change abruptly with the number of neighbours, which put steps of up to 75 meV per atom in the energies of their measured crystals as we scaled the cells. Such steps turned up with Cr, Mn, Fe, Co, Ni, Ge, Mo, Tc, Ru, Pd, In, Sn, W, Re, Tl and Pb, though seldom with some of them."}, "notes": ["The dispersion term of r²SCAN+D3 can change abruptly with an atom's number of neighbours. As we scaled measured crystals' cells, this put steps of up to 43 meV per atom in the energies of some with Fe, and of up to 13 meV per atom in the energies of some with Mo. We didn't check this crystal or its elements' references for such a step. One could make its cell and energy wrong."], "caution": "Some of these results are doubtful; see the notes after them.", "structure": {"cell": {"a": 5.762, "c": 9.858}, "sites": [["Fe", "2b", "1/3", "2/3", 0], ["Fe", "2b", "1/3", "2/3", 0.431], ["Mo", "6c", 0.1448, 0.8552, 0.6986], ["O", "2a", 0, 0, 0.0555], ["O", "2b", "1/3", "2/3", 0.8029], ["O", "6c", 0.169, 0.831, 0.3174], ["O", "6c", 0.4885, 0.5115, 0.5798]], "relaxed_in": "r²SCAN+D3", "starting_structure": "a measured one from the Crystallography Open Database", "before_relaxation": {"space_group": "P6_3mc", "cell": {"a": 5.781, "c": 10.06}, "sites": [["Fe", "2b", "1/3", "2/3", 0], ["Fe", "2b", "1/3", "2/3", 0.4384], ["Mo", "6c", 0.146, 0.854, 0.7004], ["O", "2a", 0, 0, 0.0581], ["O", "2b", "1/3", "2/3", 0.8018], ["O", "6c", 0.1665, 0.8335, 0.3152], ["O", "6c", 0.4872, 0.5128, 0.5859]]}}, "values": {"volume_Å3_per_atom": 10.9, "density_g_per_cm3": 6.18, "formation_energy_eV_per_atom": -1.903, "band_gap_eV": 0.1, "least_direct_gap_eV": 0.12, "magnetic_order": "antiferromagnetic", "net_spin_moment_μB_per_formula_unit": 0.0, "largest_atomic_spin_moment_μB": 3.52}, "measured": ["Measured at an unlisted temperature: a = 5.781 Å and c = 10.060 Å (Kanazawa and Sasaki, Acta Crystallographica C, 1986; COD 9007714). The relaxed volume is 2.6% smaller. In the measured cell, the relaxed fractional coordinates put every atom within 0.06 Å of its measured place."], "notes_on_the_results": {"notes": ["Relaxed Fe₂Mo₃O₈: space group P6_3mc, 26 atoms in the primitive cell, 10.90 Å³ per atom, 6.18 g/cm³", "Neighbours: Fe1 has 4 O at 1.94 Å [FeO₄ tetrahedron, angles 105 to 114°]. Fe2 has 6 O (3 at 1.99 and 3 at 2.13 Å) [FeO₆ octahedron, angles 78 to 95°]. Mo has 6 O at 1.97 to 2.14 Å and 2 Mo at 2.50 Å [MoO₆ octahedron, angles 79 to 101°]. O1 has 3 Mo at 2.02 Å. O2 has 1 Fe at 1.94 Å and 3 Mo at 2.14 Å. O3 has 2 Mo at 1.97 Å and 1 Fe at 1.99 Å. O4 has 2 Fe at 1.94 and 2.13 Å and 2 Mo at 2.10 Å. The shortest Fe–Mo distance is 3.24 Å and Fe–Fe 3.40 Å.", "DFT ends in this structure both from the starting structure and from a learned potential's guess.", "Formation energy: −1.903 eV per atom, from ferromagnetic bcc Fe (space group Im-3m), bcc Mo (space group Im-3m) and O₂ molecules.", "D3's coefficients for Fe aren't steady in this crystal. As its lengths go from 85% to 102%, their change moves D3's energy by 19.6 meV per atom, by the program s-dftd3. In our tests of HSE06+D3, crystals in which it moved by over 8 meV per atom typically came out 2% larger in volume than in r²SCAN+rVV10, and others 3% smaller. So this cell and its energy may be false.", "Magnetism: antiferromagnetic, with no net moment. Spins are opposed in all of the Fe1–Fe2 pairs at 3.40 Å and in none at 4.25 Å. The spins form alternating (100) layers, 1.7 to 3.3 Å apart. The moments within atomic spheres, whose radii are about 0.4 of each atom's shortest bond and so grow with it, are Fe1 ±3.34; Fe2 ±3.52; Mo ±0.08; O2 ±0.06; O3 ±0.05 and ±0.03; O4 ±0.03 μB.", "This is the lowest state found from 22 collinear starts. On one structure close to the final one, rougher runs with fewer k-points give the states these energies in meV per Fe, by the share of Fe1–Fe2 pairs that are opposed: this order (all at 3.33 Å, all at 3.42 Å and none at 4.27 Å), −13.2; all at 3.33 Å, all at 3.42 Å and all at 4.27 Å, −10.6; parallel, 0; none at 3.33 Å, all at 3.42 Å and all at 4.27 Å, +2.1. With each relaxed and with the full k-points, this state lies 10.3 meV per Fe below parallel spins. The list leaves out further states, from +8.3 up.", "The starting symmetry leaves electrons in a partly filled degenerate level, so strains that split it were tried too, and led to this state. Parallel spins weren't found with the same distortion, so the small difference between the two may hold more than a coupling of the spins, and isn't counted as one.", "That distortion shifts atoms by up to 0.04 Å, which is averaged out in the structure above. Before that averaging, Fe2 has 6 O at 1.96 to 2.17 Å.", "Band gap (r²SCAN+D3): 0.10 eV, indirect, from a point near k = (0.25, 0.25, 0.5) to a point near k = (0.36, 0.28, 0.5). At their nearest, the two edges' k-points lie 0.24 Å⁻¹ apart. The least direct gap is 0.12 eV, at a point near k = (0.32, 0.32, 0.5). Here k is in the reciprocal axes of the conventional cell."], "on_the_method": {"caveats": ["D3's coefficients for Fe aren't steady in this crystal. As its lengths go from 85% to 102%, their change moves D3's energy by 19.6 meV per atom, by the program s-dftd3. In our tests of HSE06+D3, crystals in which it moved by over 8 meV per atom typically came out 2% larger in volume than in r²SCAN+rVV10, and others 3% smaller. So this cell and its energy may be false.", "D3's coefficients change steeply with this crystal's size, which may have given it a false cell, energy, modulus or magnetic order."]}}, "run_times": {"this_calculation": ["r²SCAN+D3 single point, 17 runs (26 atoms, spin-polarised): from 39 s (75 k-points, light settings) to 5.8 min (100 k-points, light settings) on 4 vCPUs, summing to 30 min.", "r²SCAN+D3 single point, 4 runs (spin-polarised): from 65 s (26 atoms, 384 k-points) to 1.7 min (26 atoms, 100 k-points, light settings) on 16 vCPUs (AMD EPYC), summing to 5.6 min.", "r²SCAN+D3 relaxation, 5 runs (26 atoms, spin-polarised): from 92 s (196 k-points, 5 steps) to 13 min (196 k-points, 7 steps) on 16 vCPUs, summing to 35 min.", "r²SCAN+D3 relaxation, with its SCF unconverged, 2 runs (26 atoms, spin-polarised): 1.9 min (75 k-points, 1 step) and 2.6 min (196 k-points) on 16 vCPUs (AMD EPYC).", "r²SCAN+D3 single point, 8 runs (26 atoms, light settings): from 23 s (75 k-points) to 81 s (100 k-points, spin-polarised) on 4 vCPUs, summing to 6.8 min.", "r²SCAN+D3 single point, 32 runs (spin-polarised): from 11 s (26 atoms, 75 k-points, light settings) to 6.3 min (104 atoms, 48 k-points, light settings) on 16 vCPUs, summing to 38 min.", "r²SCAN+D3 relaxation, 21 runs (spin-polarised): from 40 s (26 atoms, 144 k-points, 3 steps) to 7.5 min (52 atoms, 72 k-points, 22 steps) on 16 vCPUs, summing to 57 min.", "r²SCAN+D3 single point with band energies, 2 runs (26 atoms, 144 k-points, spin-polarised): 53 s (bands at 19 k-points) and 2.3 min (bands at 114 k-points) on 16 vCPUs (AMD EPYC).", "s-dftd3, D3 dispersion energies at several volumes (26 atoms): 1 s on 4 vCPUs (AMD EPYC).", "Together these used 41 vCPU-hours."]}}